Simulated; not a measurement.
{"formula": "Na3Sc2SbTe6", "space_group": "C2/m", "property": "refractive index and optical absorption", "method": {"name": "r²SCAN+rVV10 by independent particles, moved to HSE06's gap, without excitons, local fields, phonons or spin–orbit coupling", "program": "dft", "known_error": "In our tests on 54 crystals with direct gaps over 1.2 eV, it missed the refractive index measured below the gap by 3% on average, while Abbe numbers were about a quarter too high, and absorption near the edge was often only half the measured."}, "notes": ["If p, d or f levels of Sb and Te form a band edge, spin–orbit coupling mixes them, which can shrink the spread between polarisations.", "The onsets share the error of HSE06's gap. In our tests on 150 semiconductors to which it gave 1 to 4 eV, HSE06 missed the measured gap by 0.3 eV on average, and was up to about 1 eV too narrow in ionic ones.", "Coordinates of k are in the reciprocal axes of the conventional cell.", "The remaining notes are on the crystal's structure and ground state.", "The gap in r²SCAN+rVV10 is typically 20 to 30% too narrow, by our tests."], "caution": "Some of these results are doubtful; see the notes after them.", "structure": {"cell": {"a": 7.419, "b": 12.868, "c": 7.793, "beta": 108.57}, "sites": [["Na", "2a", 0, 0, 0], ["Na", "4g", 0, 0.3395, 0], ["Sc", "4h", 0, 0.1675, 0.5], ["Sb", "2d", 0, 0.5, 0.5], ["Te", "4i", 0.2317, 0, 0.7236], ["Te", "8j", 0.2465, 0.3289, 0.7255]], "relaxed_in": "r²SCAN+rVV10", "starting_structure": "a calculated one from the Alexandria database"}, "values": {"refractive_index_at_long_wavelengths": 3.05, "electronic_permittivity": 9.32, "refractive_index_at_589_nm": 3.97, "refractive_index_at_589_nm_by_polarisation": {"perpendicular to the ab plane": 3.18, "along b": 4.29, "along a": 4.32}, "birefringence_at_long_wavelengths": 0.385, "birefringence_at_589_nm": 1.136, "abbe_number": null, "onset_of_direct_absorption_at_1_per_μm_eV": 2.23, "onset_above_band_gap_eV": 0.26, "onset_of_direct_absorption_at_10_per_μm_eV": 2.25, "direct_absorption_at_589_nm_per_μm": 0, "efficiency_of_an_ideal_solar_cell_0.5_μm_thick_by_direct_absorption_percent": 15.5}, "ground_state": {"method": "r²SCAN+rVV10", "program": "dft", "energy_above_hull_meV_per_atom": 2, "magnetic_order": "none"}, "notes_on_the_results": {"notes": ["Every transition is moved up by 0.47 eV, which makes the least direct gap 2.23 eV, as in HSE06. The band gap in HSE06 is 1.97 eV, and without phonons nothing is absorbed between the two.", "The transition across r²SCAN+rVV10's least direct gap, at a point near k = (0.03, 0.42, 0.04), is allowed: its Kane energy 2|p|²/m is 1.17 eV, as a mean over polarisations.", "Some polarisation reaches 1 per μm at 2.23 eV, and at 2.37 eV all of them do, a spread of 0.14 eV. The first polarisation lies along b and the last perpendicular to the ab plane, 90° apart.", "Up to 9 eV, the mean ε₂, smoothed by 0.1 eV, has peaks of 11 at 2.9 eV, 17 at 4.0 eV and 5.5 at 7.4 eV.", "The mean index rises by 0.0497 from 656 to 486 nm, for an Abbe number of 59.9, which doesn't count, since the crystal absorbs at or near those wavelengths.", "Sunlight (AM1.5G) offers 15.2 mA/cm² above the band gap of 1.97 eV, of which a film 500 nm thick on a mirror, with no reflection at its front, absorbs 10.1 by direct transitions. With only the radiative loss of a perfect absorber with that gap, a film's efficiency would be 15.5%.", "Spin–orbit coupling, which is left out, narrows the least direct gap by 0.17 eV, and may move the onsets by as much. The absorption at 589 nm could then be much stronger."]}, "run_times": {"this_property": ["HSE06 single point with band energies (12 atoms, 3×3×3 k-mesh, bands at 9 k-points): 40 s on 16 vCPUs (Intel Xeon).", "r²SCAN+rVV10 single point with independent-particle optics (12 atoms, 60 k-points, 30-point k-mesh for the optics, 153 bands, k·p interpolation between the k-points): 3.4 min on 4 vCPUs (Intel Xeon).", "r²SCAN+rVV10 single point with independent-particle optics (12 atoms, 60 k-points, 1 k-point for the optics, 33 empty bands): 47 s on 4 vCPUs (Intel Xeon).", "Together these used 28 vCPU-minutes."]}}